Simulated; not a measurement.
{"formula": "C10H4S4", "space_group": "C222_1", "property": "relaxed structure and formation energy", "method": {"name": "r²SCAN+rVV10", "program": "dft", "known_error": "On molecular and organic crystals with hydrogen in our tests, none with a Hubbard U, it put 14 formation energies 0.1 eV per atom below their measured enthalpies, and made volumes 5% too small, on average. Its competing phases and elements may have used any of our builds. Put on one zero, their energies agreed within 0.13 meV per atom in nine of ten, but about one magnetic run in fifty ended in another state."}, "notes": ["A learned potential took the relaxation's first steps, and DFT finished it. No distortion of lower symmetry was looked for, except any that an order of spins or orbitals brings, so the crystal may be unstable against one.", "The hull is built from a list of measured and predicted phases of these elements, in the same method. Most of those were relaxed by a learned potential and then loosely by DFT, which in a few left the potential's cell as it was.", "The formation energy leaves out zero-point energy, which matters with so much hydrogen.", "The cohesive energy is relative to free atoms, and not to free molecules.", "An organic compound can lie far above the hull and still keep, since its bonds change only over high barriers.", "The groups are judged by their atoms' distances, and leave out bonds to metals.", "A label such as C1 counts that element's sites, in the structure's order.", "The formation energy is relative to graphite, H₂ molecules and orthorhombic S₈.", "Our list of phases has no other structure of this formula, so none was compared.", "In a crystal of molecules, the gap in r²SCAN+rVV10 was typically 35 to 45% narrower than by G₀W₀ in our tests."], "values": {"formation_energy_eV_per_atom": 0.178, "energy_above_hull_meV_per_atom": 250, "cohesive_energy_eV_per_atom": 5.31, "band_gap_eV": 3.3, "gap_is_direct": true, "least_direct_gap_eV": 3.3, "density_g_per_cm3": 1.8, "volume_Å3_per_atom": 12.94, "magnetic_order": "none", "covalent_groups_of_non_metals_per_formula_unit": {"C10H4S4": 1}, "dimensions_of_bonding": 0, "is_polar": false, "nearest_neighbours_Å": {"C–H": 1.08, "C–C": 1.36, "C–S": 1.72}, "neighbours": {"C1 and C5": "1 C at 1.39 Å and 2 S at 1.72 to 1.73 Å", "C2 and C4": "3 C at 1.39 to 1.43 Å", "C3": "1 H at 1.08 Å, 1 C at 1.36 Å and 1 S at 1.73 Å (C–C–S 113°)", "C6": "1 H at 1.08 Å and 2 C at 1.36 and 1.42 Å (C–C–C 112°)", "H1 and H2": "1 C at 1.08 Å", "S1 and S2": "2 C at 1.72 to 1.73 Å (89 to 91° apart)"}, "lowest_mixture_of_other_formulas": [{"formula": "C", "share_of_atoms": 0.5}, {"formula": "CH4", "space_group": "I-43m", "share_of_atoms": 0.278, "formation_energy_eV_per_atom": -0.258, "structure_is_from": "the Materials Project"}, {"formula": "S", "share_of_atoms": 0.222}], "energy_above_that_mixture_meV_per_atom": 250}, "measured": ["Measured at an unlisted temperature: a = 4.776 Å, b = 13.918 Å and c = 14.700 Å (Nenajdenko et al., Organic letters, 2004; COD 1507038). The relaxed volume is 4.7% smaller. In the measured cell, the relaxed fractional coordinates put every atom but H within 0.08 Å of its measured place, and every H within 0.20 Å. A measured place of H is often rough, above all where it was found with X-rays, which hardly see H and put it too near the atom that it is bonded to.", "Measured: volume 13.57 Å³/atom (293 K, diffraction)."], "structure": {"cell": {"a": 4.732, "b": 13.758, "c": 14.312}, "sites": [["C", "4b", 0, 0.0109, 0.25], ["C", "4b", 0, 0.1118, 0.25], ["C", "8c", 0.0153, 0.2655, 0.5819], ["C", "8c", 0.1897, 0.1491, 0.1812], ["C", "8c", 0.1821, 0.426, 0.6313], ["C", "8c", 0.2122, 0.2583, 0.6513], ["H", "8c", 0.095, 0.208, 0.954], ["H", "8c", 0.2154, 0.3104, 0.1795], ["S", "8c", 0.0555, 0.3844, 0.9499], ["S", "8c", 0.2127, 0.041, 0.835]], "relaxed_in": "r²SCAN+rVV10", "before_relaxation": {"source": "a measured one from the Crystallography Open Database", "space_group": "C222_1", "cell": {"a": 4.776, "b": 13.918, "c": 14.7}, "sites": [["C", "4b", 0, 0.0112, 0.25], ["C", "4b", 0, 0.1104, 0.25], ["C", "8c", 0.029, 0.2683, 0.5835], ["C", "8c", 0.185, 0.1477, 0.1817], ["C", "8c", 0.19, 0.4261, 0.6329], ["C", "8c", 0.221, 0.2605, 0.6518], ["H", "8c", 0.074, 0.22, 0.952], ["H", "8c", 0.212, 0.2999, 0.1788], ["S", "8c", 0.0409, 0.3854, 0.9477], ["S", "8c", 0.2084, 0.0403, 0.8335]]}}, "notes_on_the_results": {"notes": ["The strongest bonds, judged by their lengths, form separate C₁₀H₄S₄ groups, and the shortest contact between those is C–H at 2.62 Å. Between atoms other than H it is C–C at 3.36 Å.", "No moments survive from a start with parallel spins.", "The band gap is direct, at a point near k = (0.49, 0, 0). Here k is in the reciprocal axes of the conventional cell."]}, "run_times": {"relaxation_and_ground_state": ["The learned potential PET-MAD, first guess at the structure, which DFT may not use (36 atoms): 17 s on 4 vCPUs (AMD EPYC).", "r²SCAN+rVV10 single point (36 atoms, 24 k-points, spin-polarised): 16 s on 16 vCPUs (AMD EPYC).", "r²SCAN+rVV10 relaxation, 2 runs (36 atoms): 17 s (80 k-points, 2 steps) and 27 s (24 k-points, 11 steps) on 16 vCPUs (AMD EPYC).", "r²SCAN+rVV10 single point with band energies, 3 runs (36 atoms, 24 k-points): from 12 s (bands at 17 k-points) to 18 s (bands at 46 k-points) on 16 vCPUs (AMD EPYC), summing to 44 s.", "Together these used 29 vCPU-minutes."]}}